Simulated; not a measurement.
{"formula": "Y2Au3Zn6", "space_group": "P-62m", "property": "Mössbauer parameters", "of": {"nucleus": "197Au"}, "method": {"name": "r²SCAN", "program": "dft", "known_error": "Those of linear gold(I) were 11 to 38% too small, and those of square-planar gold(III) up to 1.9 mm/s off, most of all where the measured one is near zero."}, "notes": ["Spin–orbit coupling is left out, which can move the gradients at and beside Au. In our tests it moved some heavy elements' by next to nothing, and Bi's in Bi₂Se₃ by over half.", "The line was fitted to shifts from −1.47 to +2.45 mm/s, so one outside that range may be further off."], "structure": {"cell": {"a": 7.607, "c": 4.11}, "sites": [["Y", "2c", "1/3", "2/3", 0], ["Au", "3g", 0.3989, 0, 0.5], ["Zn", "3f", 0.191, 0, 0], ["Zn", "3g", 0.733, 0, 0.5]], "relaxed_in": "r²SCAN", "starting_structure": "a calculated one from the Alexandria database"}, "values": {"sites": {"Au": {"isomer_shift_mm_per_s": null, "quadrupole_splitting_mm_per_s": 1.76, "Vzz_1e21_V_per_m2": 16.2, "asymmetry": 0.38, "Vzz_axis": "at right angles to c"}}}, "ground_state": {"method": "r²SCAN", "program": "dft", "energy_above_hull_meV_per_atom": 61, "magnetic_order": "none"}, "notes_on_the_results": {"notes": ["The parameters are for atoms at rest. Velocities are for the γ ray of 77.3 keV. The splitting has the sign of eQVzz, for the ground level's tabulated quadrupole moment Q of +547 mb (Stone, IAEA, INDC(NDS)-0833, 2021).", "At Au the isomer shift comes out as +5.25 mm/s.", "By Löwdin's projections in the DFT code, Au's d orbitals hold 9.69 electrons, and dxy + dx²−y² − (dxz + dyz)/2 − dz² is +0.01, with z along the axis of Vzz. These counts move charge from anions to cations, so they compare only between sites with like neighbours, and to about 0.03 electron. A positive imbalance makes Vzz more positive, but uneven p orbitals, which aren't counted, often outweigh it.", "The isomer shift is against a source in Pt, from the density at the nucleus by a straight line that is fitted to the measured shifts of 12 sites. It misses those by nearly a fifth of their range, so the shift isn't given as a value."]}, "run_times": {"this_property": ["r²SCAN single point with electric field gradients (11 atoms, 1,296 k-points): 2.1 min on 4 vCPUs (Intel Xeon).", "r²SCAN single point with electric field gradients on a coarser k-mesh as a check (11 atoms, 588 k-points): 46 s on 4 vCPUs (Intel Xeon).", "r²SCAN single point (11 atoms, 588 k-points): 96 s on 4 vCPUs (Intel Xeon).", "Together these used 18 vCPU-minutes."]}}